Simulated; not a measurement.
{"formula": "Cs2Ac2USe6", "space_group": "C2/m", "property": "magnetic ordering temperature, exchange couplings and magnons", "method": {"name": "r²SCAN+rVV10 fit to collinear orders' energies, with a classical Monte Carlo", "program": "The DFT code and UppASD 6.0.2", "known_error": "Our tests had too few crystals with such spins to give its error."}, "notes": ["These values belong to the calculated collinear order, which may well not be the real one, and another order would have others.", "The couplings are from the energies of collinear orders, with the relaxed crystal held. 10 runs were made, in cells of up to 22 atoms. The k-meshes have 24 to 32 points.", "The Curie–Weiss temperature is much rougher than an ordering temperature, and can have the wrong sign where couplings compete.", "With the same couplings, quantum spins S would have mean-field and Curie–Weiss temperatures (S + 1)/S times as large as these classical ones.", "The remaining notes are on the crystal's structure and ground state.", "A partly filled 5f shell has several states in r²SCAN, and a calculation can end in one that is up to 0.1 eV per atom above the lowest, with another gap and another ranking of the magnetic orders.", "The ground state's moments on uranium are the spins alone, without the orbital moments that spin–orbit coupling brings. The real moments on uranium, and their order, may be quite different, or they may vanish.", "r²SCAN puts the filled 5f levels of uranium too high and the empty ones too low, so the real gap may be much wider than r²SCAN's.", "r²SCAN+rVV10 can choose the wrong magnetic order, or give one to a crystal that really has none."], "caution": "Some of these results are doubtful; see the notes after them.", "structure": {"cell": {"a": 7.74, "b": 13.252, "c": 8.837, "beta": 107.23}, "sites": [["Cs", "4g", 0, 0.1718, 0], ["Ac", "4h", 0, 0.3339, 0.5], ["U", "2c", 0, 0, 0.5], ["Se", "4i", 0.2408, 0, 0.3102], ["Se", "8j", 0.2201, 0.1557, 0.6905]], "relaxed_in": "r²SCAN+rVV10", "starting_structure": "a calculated one from the Alexandria database"}, "values": {"curie_temperature_K": null}, "ground_state": {"method": "r²SCAN+rVV10", "program": "dft", "energy_above_hull_meV_per_atom": 52, "magnetic_order": "ferromagnetic", "kind_of_order_is_decided_in_this_method": false}, "notes_on_the_results": {"notes": ["The fit is too poor for any of the figures below to be given as a value. Such a misfit comes from couplings of more than two spins, from orbitals that are filled differently in different orders, or from longer couplings than could be fitted.", "They are fitted to E = −Σ J e·e over pairs of unit vectors, so a positive J favours parallel spins. There are 3 couplings, out to 8.8 Å, which take in those of longer bonds. Of the couplings, 2 are too small to tell from none, and taken as none. The fit misses the energies by 0.01 meV per spin, where those energies span 0.12 meV per spin. The spins are U 2.0 μB, by the orders' net moments. Spin–orbit coupling is left out, and the functional describes the f moments of U badly, so what follows may be far from the truth.", "The chief couplings in meV, each with the first atom's number of such neighbours: U–U −0.02 (4 at 7.67 Å).", "All of one atom's couplings add up to: U −0.09 meV.", "Cooled in UppASD, the model ends in a spiral or canted state, 0.10 meV per spin below this order. In that state the U–U pairs at 7.67 Å that are parallel in this order have a mean cosine of −1.00.", "In a classical Monte Carlo (UppASD) the cooled state orders at 0.15 K, against 0.37 K in mean field. That state isn't the collinear order that was calculated. In one direction its order has next to no stiffness, since its layers or chains are hardly coupled or since couplings cancel, and a lone layer or chain of such spins never quite orders. So the Monte Carlo's figure is only an estimate: the temperature at which the order spreads across the finite sample that was simulated, or across one of its layers. Whether and where the real crystal orders would depend on its anisotropy and on quantum fluctuations, which are left out. The Curie–Weiss temperature is −0.37 K for these classical spins.", "The remaining notes are on the crystal's structure and ground state.", "The magnetic order is undecided, since the lowest states are too close to rank with confidence. The spins lie 7.7 Å or more apart and hardly couple, so they would be paramagnetic at all but the lowest temperatures.", "The gap depends on the order: in r²SCAN+rVV10 and on the same k-points, another state, with opposed spins and no net moment, has a gap that is 0.05 eV wider."]}, "run_times": {"this_property": ["r²SCAN+rVV10 single point, 10 runs (22 atoms, spin-polarised): from 99 s to 4.6 min (both of those: 24 k-points) on 16 vCPUs (Intel Xeon), summing to 30 min.", "UppASD, classical Heisenberg Monte Carlo temperature scan with the model's ground state (1 spin and 2 couplings per cell, supercells of some thousands of spins): 38 s on 16 vCPUs (AMD EPYC).", "Together these used 8.1 vCPU-hours."]}}